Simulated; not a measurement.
{"formula": "Ta2O5", "space_group": "Pmmn", "property": "orbital make-up of the electronic states", "method": {"name": "r²SCAN, with Löwdin's projections of the states", "program": "our DFT code", "known_error": "In our tests on 61 crystals, our DFT code and VASP agreed within 0.05 eV on a centre and 1 point on a share nine times in ten, but another choice of orbitals often changes a share by 10 to 60% of itself, and typically moves a centre by 0.1 eV, or by 0.3 for an early metal's d and 0.7 for a metal's p."}, "notes": ["Our DFT code projects the states on free atoms' orbitals, made orthogonal by Löwdin's method, and our own script averages over energy, so counts and shares are approximate.", "A shell's centre is the mean energy of the middle 80% of its filled states, over all its element's atoms, and its marks are the means around their 10% and 90% points. Its count includes its share of the bonds, so a formally empty shell has one too.", "What a shell has below the lowest energy that is counted, as in the 2s bands of N, O and F, is left out, so its count can be short.", "Energies are from the valence-band top, and states are counted down to −12 eV. A shell may have gaps between its marks, so its centre is a mean and needn't be a level. Weight in a distant band can pull a mark far out, and the centre too.", "The shares of the highest filled and the lowest empty state are means over any states that are degenerate with them. Those within 0.3 eV can differ, since a flatter band nearby can outweigh that state.", "The rest of the states lies in shells that aren't named, such as most elements' outer s, or in no orbital, as between the atoms. Most metals' empty p shells aren't projected on, so their neighbours' counts and shares take in part of that weight.", "These states are calculated without spin–orbit coupling, which would split Ta 5d.", "The remaining notes are on the crystal's structure and ground state.", "The gap in r²SCAN is typically 20 to 30% too narrow, by our tests."], "caution": "The crystal's structure or ground state is in some doubt; see the notes after the results.", "structure": {"origin_choice": 2, "cell": {"a": 3.837, "b": 13.004, "c": 3.876}, "sites": [["Ta", "4e", 0.25, 0.1041, 0.0299], ["O", "2a", 0.25, 0.25, 0.0062], ["O", "4e", 0.25, 0.1008, 0.5095], ["O", "4e", 0.25, 0.5649, 0.9973]], "relaxed_in": "r²SCAN", "starting_structure": "a calculated one from the Materials Project"}, "values": {"filled_shells": {"Ta 5d": {"electrons_per_atom": 2.3, "centre_eV": -4.09, "lower_mark_eV": -5.8, "upper_mark_eV": -2.0}, "O 2p": {"electrons_per_atom": 4.9, "centre_eV": -2.78, "lower_mark_eV": -5.4, "upper_mark_eV": -0.7}}, "shares_within_0.3_eV_of_the_valence_band_top_percent": {"O 2p": 98, "Ta 5d": 1, "the rest": 1}, "shares_within_0.3_eV_of_the_conduction_band_bottom_percent": {"Ta 5d": 94, "O 2p": 5, "the rest": 1}, "shares_of_the_highest_filled_state_percent": {"O 2p": 99, "Ta 5d": 1}, "shares_of_the_lowest_empty_state_percent": {"Ta 5d": 98, "O 2p": 2}}, "ground_state": {"method": "r²SCAN", "program": "our DFT code", "energy_above_hull_meV_per_atom": 14, "magnetic_order": "none"}, "notes_on_the_results": {"notes": ["The remaining notes are on the crystal's structure and ground state.", "The crystal lies 14 meV per atom above another structure of this formula, one built by analogy with a form of Nb₂O₅, in space group C2/c."]}, "run_times": {"this_property": ["Our DFT code, r²SCAN single point with density of states (14 atoms, 147 k-points, 1,050-point k-mesh for the density of states): 14 s on 16 vCPUs (AMD EPYC)."]}}